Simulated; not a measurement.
{"formula": "Ba3RhGa3", "space_group": "C2/m", "property": "relaxed structure and formation energy", "method": {"name": "r²SCAN", "program": "dft", "known_error": "On alloys and other crystals with few anions or none in our tests, it missed measured formation enthalpies by 0.05 eV per atom and volumes by 1.5% on average. Its competing phases and elements may have used any of our builds. Put on one zero, their energies agreed within 0.13 meV per atom in nine of ten, but about one magnetic run in fifty ended in another state."}, "notes": ["The hull is built from a list of measured and predicted phases of these elements, in the same method. Most of those were relaxed by a learned potential and then loosely by DFT, which in a few left the potential's cell as it was.", "In our tests the cohesive energies of 22 transition metals missed by 0.4 eV per atom on average, and a compound carries its elements' errors in proportion.", "The states at the Fermi level are averaged over about 0.1 eV.", "A label such as Ba1 counts that element's sites, in the structure's order.", "The formation energy is relative to bcc Ba, fcc Rh and α-Ga.", "Our list of phases has no other structure of this formula, so none was compared."], "structure": {"cell": {"a": 13.128, "b": 4.338, "c": 16.07, "beta": 110.34}, "sites": [["Ba", "4i", 0.0176, 0, 0.3914], ["Ba", "4i", 0.1097, 0, 0.9189], ["Ba", "4i", 0.2448, 0, 0.2412], ["Rh", "4i", 0.2797, 0, 0.6127], ["Ga", "4i", 0.3006, 0, 0.4623], ["Ga", "4i", 0.4076, 0, 0.9214], ["Ga", "4i", 0.4487, 0, 0.7578]], "relaxed_in": "r²SCAN", "before_relaxation": {"source": "a guess, made by putting other elements into a known structure and scaling its cell", "space_group": "C2/m", "cell": {"a": 12.433, "b": 4.278, "c": 17.036, "beta": 106.64}, "sites": [["Ba", "4i", 0.0166, 0, 0.3901], ["Ba", "4i", 0.1173, 0, 0.9203], ["Ba", "4i", 0.2446, 0, 0.2478], ["Rh", "4i", 0.2909, 0, 0.6221], ["Ga", "4i", 0.3206, 0, 0.4625], ["Ga", "4i", 0.3951, 0, 0.9204], ["Ga", "4i", 0.473, 0, 0.7632]]}}, "values": {"formation_energy_eV_per_atom": -0.474, "energy_above_hull_meV_per_atom": 85, "cohesive_energy_eV_per_atom": 3.34, "band_gap_eV": 0.0, "states_at_fermi_level_per_eV_per_atom": 0.64, "unenhanced_sommerfeld_coefficient_mJ_per_K2_per_mol_of_atoms": 1.5, "density_g_per_cm3": 5.6, "volume_Å3_per_atom": 30.65, "magnetic_order": "none", "dimensions_of_bonding": 3, "is_polar": false, "nearest_neighbours_Å": {"Rh–Ga": 2.53, "Ga–Ga": 2.83, "Ba–Rh": 3.29, "Ba–Ga": 3.34}, "neighbours": {"Ba1": "7 Ga (5 at 3.37 to 3.49 and 2 at 4.05 Å), 4 Rh (2 at 3.45, 1 at 3.88 and 1 at 4.00 Å) and 3 Ba (1 at 3.68 and 2 at 4.17 Å)", "Ba2": "7 Ga (6 at 3.43 to 3.47 and 1 at 3.90 Å) and 8 Ba at 4.29 to 4.51 Å", "Ba3": "2 Rh at 3.29 Å, 6 Ga (5 at 3.34 to 3.45 and 1 at 4.02 Å) and 8 Ba at 4.17 to 4.47 Å", "Rh": "4 Ga (3 at 2.53 and 1 at 2.60 Å) and 5 Ba (2 at 3.29, 2 at 3.45 and 1 at 3.88 Å)", "Ga1": "3 Rh at 2.53 Å, 2 Ga at 3.01 Å and 6 Ba (4 at 3.37 to 3.49 and 2 at 4.05 Å)", "Ga2": "2 Ga at 2.83 and 2.86 Å (116° apart) and 7 Ba (6 at 3.43 to 3.45 and 1 at 3.90 Å)", "Ga3": "1 Rh at 2.60 Å, 1 Ga at 2.86 Å (Rh–Ga–Ga 117°) and 7 Ba (6 at 3.34 to 3.47 and 1 at 4.02 Å)"}, "lowest_mixture_of_other_formulas": [{"formula": "BaRhGa", "space_group": "P4/nmm", "share_of_atoms": 0.429, "formation_energy_eV_per_atom": -0.653, "structure_is_from": "OQMD"}, {"formula": "Ba8Ga7", "space_group": "P2_13", "share_of_atoms": 0.33, "formation_energy_eV_per_atom": -0.468, "structure_is_from": "the Materials Project"}, {"formula": "Ba5Ga6", "space_group": "P6_3/mcm", "share_of_atoms": 0.242, "formation_energy_eV_per_atom": -0.515, "structure_is_from": "the Materials Project"}], "energy_above_that_mixture_meV_per_atom": 85}, "notes_on_the_results": {"notes": ["DFT reaches this structure both by itself and after a learned potential has taken the relaxation's first steps. No distortion of lower symmetry was looked for, except any that an order of spins or orbitals brings, so the crystal may be unstable against one.", "No moments survive from a start with parallel spins. The first, coarse run had moments, which died in the relaxation."]}, "run_times": {"relaxation_and_ground_state": ["The learned potential PET-MAD, first guess at the structure, which DFT may not use (14 atoms): 10 s on 4 vCPUs (Intel Xeon).", "r²SCAN single point, 2 runs (14 atoms, spin-polarised): 34 s (24 k-points) and 35 s (25 k-points) on 4 vCPUs (AMD EPYC).", "r²SCAN single point, 3 runs (14 atoms): from 9 s (108 k-points, light settings) to 15 s (108 k-points, spin-polarised, light settings) on 16 vCPUs (AMD EPYC), summing to 39 s.", "r²SCAN relaxation, 4 runs (14 atoms): from 13 s (36 k-points, 5 steps) to 73 s (108 k-points, spin-polarised, 8 steps) on 16 vCPUs (AMD EPYC), summing to 2.9 min.", "r²SCAN single point with band energies (14 atoms, 120 k-points, bands at 170 k-points): 24 s on 16 vCPUs (AMD EPYC).", "Together these used 68 vCPU-minutes."]}}